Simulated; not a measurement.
{"material": "amorphous SiO₂/largely crystalline HfO₂ with an oxide layer of 50% B and 50% La", "family": "dipole layers between amorphous silica and largely crystalline hafnia", "design": {"dopant": "B", "codopant": "La", "share": 50}, "added_cations_1e14_per_cm2": {"B": 3.63, "La": 3.63}, "method": "Learned potentials made this structure. NEP89 quenched the two films, and PET-MAD relaxed them, and then, with every mass set to 25 u, melted the middle of the stack at 5000 K, held it at 3200 K for 4.5 ps, cooled it to 1400 K in 9 ps and then to 100 K, and relaxed it. r²SCAN at 500 eV (PAW, Γ point, dipole correction) then relaxed it for up to 12 steps, towards 0.12 eV/Å. Atoms tagged 0 stayed where the potentials put them, and those tagged 2 moved as one body. The undoped stacks' and crystalline oxides' values were calculated beforehand in the DFT code, with the same PAW files. A threshold shift is the vacuum step of a blank, which is the same stack with a layer of HfO₂, less this stack's.", "check_against_measurements": "This method missed its check: for six elements, differences between mean shifts were 0.32 V off, where 0.25 was allowed and predicting no change gives 0.44. That supports a large change's direction, and not its size. The other quantities are unchecked.", "limits": "There is no silicon channel, gate metal or fixed charge, and the layer was put at the interface by hand. The potentials have no explicit long-range electrostatics. PET-MAD's energies favour large dipoles more than r²SCAN's do, so it probably exaggerates differences between layers. The slab's free faces can set its gap. The melt's height is fixed by an assumed volume for each oxide, which the added thickness mostly repeats.", "note": "This is one small glass. Its step scatters from glass to glass by 0.6 to 1.2 V, depending on the layer, so only the mean of many is a prediction. A state's shares are as the DFT code divides it among the atoms, and another division would give other shares.", "zero_of_the_shifts": "The blank only adds HfO₂ to HfO₂, which should shift nothing, yet its vacuum step lies 0.26 ± 0.05 V from that of the stack with no layer, for an unknown cause. So the zero of these shifts is unsure by about that much, and those from the blank were mostly more negative than the measured ones.", "threshold_shift_of_all_cells_V": {"mean": -0.439, "standard_error": 0.071, "cells": 127, "mean_from_the_stack_with_no_layer": -0.179}, "r2SCAN": {"vacuum_step_hafnia_less_silica_eV": -2.193, "slab_gap_eV": 2.08, "highest_filled_state_shares": {"Si": 0.06, "O": 0.94, "Hf": 0.0, "B": 0.0, "La": 0.0}, "lowest_empty_state_shares": {"Si": 0.0, "O": 0.4, "Hf": 0.59, "B": 0.0, "La": 0.01}, "threshold_shift_V": 0.8, "largest_force_left_eV_per_angstrom": 0.274, "dopants": {"B": {"effective_coordination_number": 2.96, "oxygen_bond_angstrom": 1.373, "share_of_its_oxygens_on_Si": 0.2, "share_of_its_oxygens_on_Hf": 0.4}, "La": {"effective_coordination_number": 5.4, "oxygen_bond_angstrom": 2.428, "share_of_its_oxygens_on_Si": 0.4, "share_of_its_oxygens_on_Hf": 0.6}}, "Si_O_Si_bridges": 44, "oxygens_on_one_Si": 8, "O_O_bonds": 0}, "structure_from_the_learned_potentials": {"cell_angstrom": [10.5, 10.5, 29.0], "elements": "Si O O O O O O O O O Si Si O Si O O O O O Si O O Si Si Si O O Si O O O O O Si Si Si Si O O O Si O Si O O Si O Si O O O O O O O Si Si O O Si O Si Si O O Si O O O O O Si Hf Hf O Hf Hf O O O Hf O Hf O O O O O O O O O O O Hf Hf O O O O O O O O O O O Hf O O O Hf O Hf Hf O Hf O O Hf O Hf Hf O O Hf O O Hf O O Hf Hf O Hf O O O Hf O Hf O O Hf O B La O B O O O O O La O O B B La La O O O", "tags": "01001000000011111010000110011010001111010101011010101011001001100001111011121212221222222221112211222112122112121211121212221112211121211112122111111111111111111111", "positions_angstrom": [[1.001, 0.464, 6.293], [0.611, 9.572, 10.393], [0.733, 9.462, 5.666], [10.414, 1.648, 5.952], [2.649, 9.418, 12.175], [9.079, 9.995, 8.63], [3.467, 5.588, 7.505], [7.79, 6.24, 5.305], [2.524, 7.428, 5.68], [0.857, 7.606, 7.618], [3.625, 1.691, 6.757], [9.263, 5.832, 5.888], [2.943, 2.876, 11.895], [4.193, 9.745, 11.895], [6.96, 1.469, 12.484], [7.552, 4.061, 12.272], [6.961, 6.544, 11.772], [1.061, 4.887, 7.854], [0.204, 9.78, 13.19], [0.24, 6.236, 8.248], [2.949, 3.075, 7.243], [9.174, 3.035, 7.984], [0.988, 7.881, 6.015], [7.984, 5.336, 11.314], [2.121, 3.971, 12.788], [4.939, 6.402, 5.357], [7.831, 2.153, 5.927], [3.972, 3.372, 10.71], [0.231, 6.417, 9.825], [4.55, 7.909, 7.437], [4.813, 2.145, 10.032], [6.599, 3.22, 7.984], [0.977, 0.293, 7.899], [2.572, 4.368, 8.118], [7.994, 2.52, 11.834], [0.02, 0.168, 9.255], [0.403, 6.207, 11.403], [7.344, 8.959, 10.5], [10.41, 6.859, 5.295], [5.185, 8.417, 12.106], [3.802, 6.824, 6.472], [7.846, 2.386, 10.247], [9.294, 2.764, 6.361], [7.973, 4.85, 9.765], [5.089, 1.95, 6.089], [6.274, 7.85, 11.022], [3.018, 4.1, 9.622], [7.906, 3.385, 8.962], [4.964, 4.41, 11.433], [3.947, 0.714, 7.99], [5.386, 2.746, 14.324], [9.305, 6.053, 7.512], [10.383, 1.543, 9.991], [6.349, 5.993, 7.467], [1.418, 5.034, 11.781], [5.796, 1.311, 13.614], [7.565, 9.588, 8.961], [6.233, 4.165, 5.53], [0.883, 7.56, 12.114], [6.339, 5.727, 5.86], [6.504, 0.295, 8.735], [4.972, 0.719, 9.246], [1.017, 9.196, 11.919], [2.498, 0.951, 5.845], [7.126, 8.416, 7.942], [6.422, 2.822, 6.398], [9.533, 4.225, 5.635], [9.414, 5.778, 11.893], [5.558, 7.202, 9.736], [3.109, 4.741, 13.812], [4.482, 10.13, 10.353], [5.906, 7.376, 8.172], [1.809, 2.726, 19.471], [8.68, 2.824, 19.658], [7.057, 8.961, 20.019], [8.782, 6.882, 23.276], [7.204, 5.44, 17.421], [1.778, 8.136, 21.692], [1.822, 9.237, 18.054], [1.781, 0.161, 21.886], [3.531, 9.548, 22.176], [5.28, 8.136, 21.694], [6.394, 2.316, 16.244], [0.034, 5.732, 23.7], [3.531, 2.925, 23.647], [8.781, 5.409, 21.89], [0.031, 8.172, 23.648], [5.279, 2.885, 21.69], [7.027, 2.924, 23.646], [7.03, 8.174, 23.651], [3.532, 0.485, 23.7], [6.744, 6.471, 15.723], [5.657, 3.862, 17.6], [7.635, 3.959, 15.844], [3.531, 4.297, 22.175], [0.031, 9.546, 22.178], [3.48, 9.301, 20.007], [9.401, 2.917, 14.779], [0.032, 2.923, 23.645], [7.03, 0.484, 23.705], [1.781, 2.886, 21.69], [6.927, 3.996, 20.109], [7.889, 1.306, 17.065], [3.532, 5.734, 23.703], [3.652, 1.512, 19.701], [8.78, 8.136, 21.694], [5.283, 0.16, 21.886], [10.426, 5.296, 18.219], [5.279, 1.325, 17.701], [5.28, 5.411, 21.887], [0.102, 9.319, 19.979], [7.03, 9.547, 22.18], [5.305, 9.34, 18.23], [1.782, 6.881, 23.274], [5.282, 2.813, 19.515], [6.575, 0.707, 14.902], [6.985, 0.005, 18.372], [8.78, 0.16, 21.891], [8.8, 9.578, 18.208], [5.282, 1.632, 23.274], [3.606, 9.614, 16.189], [8.781, 1.632, 23.275], [5.28, 6.882, 23.276], [7.029, 5.735, 23.7], [3.423, 6.792, 19.477], [3.552, 0.052, 18.263], [5.82, 6.455, 18.48], [0.032, 0.484, 23.701], [1.782, 1.633, 23.274], [0.018, 4.042, 20.038], [1.891, 1.278, 17.961], [0.204, 0.031, 18.149], [7.029, 4.297, 22.175], [0.113, 10.117, 16.198], [0.032, 4.297, 22.175], [0.051, 6.734, 19.794], [3.77, 7.27, 15.972], [8.62, 6.691, 18.166], [8.942, 8.073, 19.581], [1.784, 5.411, 21.884], [1.731, 7.845, 19.542], [3.527, 8.175, 23.646], [8.78, 2.886, 21.692], [5.141, 7.924, 19.624], [10.284, 1.611, 19.323], [10.121, 2.865, 13.594], [3.521, 5.432, 17.622], [1.601, 4.085, 18.021], [9.038, 3.992, 15.615], [4.65, 0.389, 12.968], [5.73, 8.648, 15.624], [9.835, 4.927, 16.141], [1.367, 6.733, 17.587], [3.604, 4.003, 19.872], [5.307, 5.049, 13.499], [9.452, 2.289, 12.531], [8.021, 8.451, 15.167], [6.865, 7.848, 15.499], [4.416, 8.498, 15.958], [1.597, 8.358, 15.775], [8.968, 10.428, 14.624], [7.058, 1.44, 19.722], [0.91, 3.222, 13.582], [8.677, 4.116, 18.202]]}, "structure_after_r2SCAN": {"cell_angstrom": [10.5, 10.5, 29.0], "elements": "Si O O O O O O O O O Si Si O Si O O O O O Si O O Si Si Si O O Si O O O O O Si Si Si Si O O O Si O Si O O Si O Si O O O O O O O Si Si O O Si O Si Si O O Si O O O O O Si Hf Hf O Hf Hf O O O Hf O Hf O O O O O O O O O O O Hf Hf O O O O O O O O O O O Hf O O O Hf O Hf Hf O Hf O O Hf O Hf Hf O O Hf O O Hf O O Hf Hf O Hf O O O Hf O Hf O O Hf O B La O B O O O O O La O O B B La La O O O", "tags": "01001000000011111010000110011010001111010101011010101011001001100001111011121212221222222221112211222112122112121211121212221112211121211112122111111111111111111111", "positions_angstrom": [[1.001, 0.464, 6.293], [0.681, 9.318, 10.178], [0.733, 9.462, 5.666], [10.414, 1.648, 5.952], [2.685, 9.239, 12.036], [9.079, 9.995, 8.63], [3.467, 5.588, 7.505], [7.79, 6.24, 5.305], [2.524, 7.428, 5.68], [0.857, 7.606, 7.618], [3.625, 1.691, 6.757], [9.263, 5.832, 5.888], [3.006, 2.859, 11.966], [4.216, 9.593, 11.764], [6.994, 1.329, 12.367], [7.54, 3.969, 12.217], [7.036, 6.49, 11.742], [1.061, 4.887, 7.854], [0.277, 9.652, 12.946], [0.24, 6.236, 8.248], [2.949, 3.075, 7.243], [9.174, 3.035, 7.984], [0.988, 7.881, 6.015], [8.025, 5.262, 11.314], [2.112, 3.861, 12.894], [4.939, 6.402, 5.357], [7.831, 2.153, 5.927], [3.939, 3.336, 10.693], [0.244, 6.322, 9.84], [4.55, 7.909, 7.437], [4.777, 2.07, 10.081], [6.599, 3.22, 7.984], [0.977, 0.293, 7.899], [2.572, 4.368, 8.118], [8.004, 2.451, 11.755], [0.038, 0.105, 9.256], [0.436, 6.062, 11.404], [7.373, 8.941, 10.518], [10.41, 6.859, 5.295], [5.199, 8.293, 12.049], [3.802, 6.824, 6.472], [7.835, 2.334, 10.185], [9.294, 2.764, 6.361], [8.009, 4.832, 9.758], [5.089, 1.95, 6.089], [6.335, 7.778, 11.002], [2.936, 4.03, 9.631], [7.906, 3.385, 8.962], [4.951, 4.444, 11.26], [3.947, 0.714, 7.99], [5.234, 2.653, 13.963], [9.305, 6.053, 7.512], [10.395, 1.324, 10.189], [6.349, 5.993, 7.467], [1.457, 4.932, 11.862], [5.744, 1.206, 13.436], [7.565, 9.588, 8.961], [6.233, 4.165, 5.53], [0.923, 7.428, 12.094], [6.339, 5.727, 5.86], [6.504, 0.295, 8.735], [4.97, 0.687, 9.231], [1.086, 9.028, 11.692], [2.498, 0.951, 5.845], [7.126, 8.416, 7.942], [6.422, 2.822, 6.398], [9.533, 4.225, 5.635], [9.46, 5.633, 11.924], [5.598, 7.151, 9.729], [3.022, 4.614, 14.009], [4.51, 9.997, 10.242], [5.906, 7.376, 8.172], [1.303, 2.768, 18.802], [8.174, 2.806, 18.912], [6.574, 8.992, 19.369], [8.292, 6.859, 22.6], [6.801, 5.612, 16.806], [1.288, 8.113, 21.016], [1.36, 9.332, 17.385], [1.291, 0.139, 21.211], [3.04, 9.525, 21.5], [4.79, 8.113, 21.018], [6.138, 2.484, 15.88], [-0.456, 5.709, 23.024], [3.04, 2.902, 22.971], [8.291, 5.387, 21.214], [-0.459, 8.149, 22.973], [4.789, 2.863, 21.015], [6.536, 2.901, 22.97], [6.54, 8.152, 22.976], [3.042, 0.462, 23.024], [6.276, 6.586, 15.07], [5.201, 4.007, 16.926], [7.272, 4.133, 15.217], [3.041, 4.274, 21.5], [-0.459, 9.524, 21.502], [2.972, 9.316, 19.345], [9.209, 2.974, 14.626], [-0.459, 2.901, 22.969], [6.54, 0.462, 23.029], [1.291, 2.864, 21.015], [6.443, 3.987, 19.423], [7.573, 1.778, 17.081], [3.041, 5.712, 23.027], [3.137, 1.533, 19.066], [8.29, 8.114, 21.018], [4.792, 0.138, 21.21], [10.01, 5.384, 17.603], [4.888, 1.431, 17.166], [4.79, 5.388, 21.211], [-0.36, 9.36, 19.295], [6.54, 9.524, 21.504], [4.82, 9.418, 17.612], [1.292, 6.859, 22.598], [4.774, 2.845, 18.908], [6.532, 0.728, 14.782], [6.491, 0.09, 17.897], [8.29, 0.137, 21.215], [8.295, 9.718, 17.585], [4.791, 1.609, 22.598], [3.224, 9.771, 15.555], [8.29, 1.61, 22.6], [4.79, 6.859, 22.6], [6.539, 5.712, 23.024], [2.959, 6.823, 18.758], [3.068, 0.115, 17.621], [5.404, 6.536, 17.847], [-0.459, 0.462, 23.025], [1.292, 1.611, 22.598], [-0.442, 4.068, 19.364], [1.412, 1.35, 17.273], [-0.265, 0.112, 17.505], [6.539, 4.275, 21.5], [-0.416, 10.171, 15.564], [-0.458, 4.275, 21.499], [-0.426, 6.795, 19.152], [3.393, 7.425, 15.411], [8.186, 6.886, 17.444], [8.478, 8.163, 18.914], [1.293, 5.389, 21.208], [1.276, 7.88, 18.837], [3.037, 8.152, 22.97], [8.29, 2.863, 21.016], [4.639, 7.957, 18.957], [9.883, 1.65, 18.76], [10.059, 2.801, 13.551], [3.048, 5.454, 16.835], [1.145, 4.15, 17.351], [8.691, 4.151, 15.142], [4.639, 0.259, 12.803], [5.34, 8.79, 14.993], [9.409, 5.189, 15.557], [0.926, 6.819, 16.944], [3.124, 4.027, 19.233], [5.252, 5.015, 13.343], [9.442, 2.182, 12.471], [7.519, 8.428, 14.172], [6.403, 7.944, 14.738], [4.031, 8.648, 15.361], [1.218, 8.505, 15.057], [8.704, 10.284, 13.776], [6.486, 1.385, 19.347], [0.868, 3.076, 13.605], [8.219, 4.313, 17.62]]}, "run_times": ["melt and quench of 2 cells with the learned potential PET-MAD, 64 runs (164 atoms): 2,577 to 6,967 s each on 4 vCPUs (AMD EPYC, Intel Xeon).", "r²SCAN relaxation, 128 runs (164 atoms): 108 to 1,309 s each on 16 vCPUs (AMD EPYC, Intel Xeon).", "HSE06 single point, 4 runs (164 atoms): 462 to 639 s each on 16 vCPUs (AMD EPYC)."]}